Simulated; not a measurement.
{"formula": "NdGaO3", "space_group": "Pnma", "property": "the electronic and static permittivities, Born charges and optical vibrations at Γ", "method": {"name": "the dielectric response, starting from the crystal as relaxed in HSEsol", "program": "our DFT code", "run_in": "HSEsol", "by_quantity": ["birefringence: HSEsol, of the electrons alone, at long wavelengths; in size", "refractive index: HSEsol, of the electrons alone, at long wavelengths"], "in_general": "Perturbation theory gives the electronic permittivity and, except in most magnets, the Born charges. Where it can't take the ground state's functional, another stands in. Harmonic vibrations give the ions' part. Against measurements, r²SCAN's electronic permittivity was typically 5% off (HSE06's 2%), at worst 31% high or 66% low, and the top frequency 3%. Across 120 crystals, r²SCAN's static permittivity was typically 4% off below 20, and 21% above. Our DFT code gives the electrons' response and force constants. A repeat uses VASP. Our own scripts take slopes where runs give only forces or Berry phases, impose symmetry and sum rules, find the modes, and apply Gonze and Lee's formulas.", "caveats": ["Our DFT code calculated the response to a field and the vibrations at Γ by perturbation theory in HSEsol, for the relaxed crystal. The force constants come from a coarser k-mesh than usual, and are corrected by the change that r²SCAN shows between the two. The field's k-mesh was a little too coarse. So the response is corrected by two thirds of the change that r²SCAN shows from that mesh to a converged one, since HSE06's electronic permittivity changed by about that share in our tests.", "Our PAW files hold the 4f electrons of Nd in the core, as those of a trivalent ion, so its 4f moments and levels are left out unless a method treats that shell by name."]}, "values": {"electronic_permittivity": 4.26, "static_permittivity": 19.0, "refractive_index": 2.063, "birefringence": 0.033, "lowest_optical_vibration_at_Γ_in_cm⁻¹": 97, "highest_vibration_at_Γ_without_the_longitudinal_shift_in_cm⁻¹": 721, "highest_vibration_at_Γ_with_the_longitudinal_shift_in_cm⁻¹": 721}, "structure": {"cell": {"a": 5.477, "b": 7.643, "c": 5.379}, "sites": [["Nd", "4c", 0.0466, 0.25, 0.4888], ["Ga", "4a", 0, 0, 0], ["O", "4c", 0.4817, 0.25, 0.5804], ["O", "8d", 0.2108, 0.5431, 0.7114]], "relaxed_in": "HSEsol", "starting_structure": "a measured one from the Crystallography Open Database"}, "notes_on_the_results": {"notes": ["Our DFT code calculated the response to a field and the vibrations at Γ by perturbation theory in HSEsol, for the relaxed crystal. The force constants come from a coarser k-mesh than usual, and are corrected by the change that r²SCAN shows between the two. The field's k-mesh was a little too coarse. So the response is corrected by two thirds of the change that r²SCAN shows from that mesh to a converged one, since HSE06's electronic permittivity changed by about that share in our tests. Uncorrected, its mean is 4.24.", "Electronic permittivity ε∞, with the ions held: 4.26 along a, 4.19 along b and 4.32 along c, with a mean of 4.26. Well below the gap and above the vibrations, the mean gives a refractive index of 2.063, and the birefringence is 0.033.", "Born charges in e, as means over directions: Nd +4.03, Ga +3.33, O1 −2.45 (principal values −2.65, −2.65 and −2.07), O2 −2.45 (principal values −2.74, −2.38 and −2.24).", "Static permittivity, with the ions free and the cell held: 19.0 along a, 18.5 along b and 19.5 along c, with a mean of 19.0. Of the 14.7 that the ions add to the mean, 2.13 comes from the vibration at 304 cm⁻¹ (kinetic energy 53% Ga and 40% O), 1.65 from that at 289 cm⁻¹ (62% O and 34% Ga) and 1.46 from that at 280 cm⁻¹ (65% Ga and 35% O). The lowest vibration that adds 0.1 or more is at 123 cm⁻¹ (77% Nd and 20% Ga), and adds 0.16. The polar vibrations' mean frequency, weighted by what each adds and taken over inverse squares, is 248 cm⁻¹.", "Optical vibrations at Γ, without the longitudinal shift, run from 97 to 721 cm⁻¹, and number 57. The lowest one's kinetic energy is 88% Nd, and the highest one's 100% O. With the field that a long polar wave brings, the polar vibrations reach 671 cm⁻¹ at most, so the highest frequency is still the 721 of one that isn't polar."]}, "run_times": {"this_calculation": ["Our DFT code, HSEsol DFPT Γ-point phonons with their ground state (20 atoms, 3×3×3 k-mesh): 26 min on 16 vCPUs (AMD EPYC).", "Our DFT code, r²SCAN DFPT Γ-point phonons with their ground state, 2 runs (20 atoms): 2.4 min (3×3×3 k-mesh) and 2.9 min (36 k-points) on 16 vCPUs (Intel Xeon).", "Our DFT code, HSEsol single point (20 atoms, 18 k-points): 49 s on 16 vCPUs (Intel Xeon).", "Our DFT code, HSEsol DFPT permittivity and Born charges with their ground state (20 atoms, 18 k-points): 5.5 min on 16 vCPUs (Intel Xeon).", "Our DFT code, r²SCAN DFPT permittivity and Born charges with their ground state, 2 runs (20 atoms): 41 s (18 k-points) and 2.4 min (36 k-points, 144-point k-mesh for the field's response in a reduced basis) on 16 vCPUs (Intel Xeon).", "Together these used 11 vCPU-hours."]}}